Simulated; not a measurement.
{"formula": "RbCuIrCl6", "space_group": "C2", "property": "electric field gradients and quadrupole couplings", "method": {"name": "r²SCAN+rVV10", "program": "dft", "known_error": "These runs use the DFT code's usual PAW data, as the ground state did."}, "notes": ["The gradients are for atoms at rest. Vzz is the tensor's principal value of largest size. A coupling is the size of eQVzz/h, for the isotope's tabulated quadrupole moment Q (Stone, IAEA, INDC(NDS)-0833, 2021). A site's number counts its element's sites in the structure's order.", "Spin–orbit coupling is left out, which can move the gradients at and beside Ir. In our tests it moved some heavy elements' by next to nothing, and Bi's in Bi₂Se₃ by over half.", "The gradients are those of the magnetic state, whose order, uneven filling of the orbitals or slight distortion can give a site a gradient or an asymmetry that the structure's symmetry forbids. Where it makes a site's atoms differ, the largest is given. An NQR line leaves out the hyperfine field of that order, which would split it.", "The remaining notes are on the crystal's structure and ground state.", "r²SCAN binds monovalent Cu in halides too weakly against divalent Cu and the metal, by 0.3 to 0.5 eV for each Cu atom in our tests against measurement. So it makes the real CuCl, CuBr and CuI unstable, and halides with less Cu too stable.", "Without a U, the gap in r²SCAN+rVV10 of a compound with moments on an open d shell can be several times too narrow.", "r²SCAN+rVV10 can choose the wrong magnetic order, or give one to a crystal that really has none."], "caution": "Some of these results are doubtful; see the notes after them.", "structure": {"cell": {"a": 6.328, "b": 10.436, "c": 7.327, "beta": 91.91}, "sites": [["Rb", "2a", 0, 0, 0], ["Cu", "2b", 0, 0.6864, 0.5], ["Ir", "2b", 0, 0.3526, 0.5], ["Cl", "4c", 0.1346, 0.5209, 0.6851], ["Cl", "4c", 0.1572, 0.2024, 0.6989], ["Cl", "4c", 0.1901, 0.8431, 0.6629]], "relaxed_in": "r²SCAN+rVV10", "starting_structure": "a calculated one from the Alexandria database"}, "values": {"sites": {"Rb": {"Vzz_1e21_V_per_m2": -4.37, "asymmetry": 0.01, "isotope": "87Rb", "quadrupole_coupling_size_MHz": 14.1, "highest_NQR_line_MHz": 7.06}, "Cu": {"Vzz_1e21_V_per_m2": -16.7, "asymmetry": 0.03, "isotope": "63Cu", "quadrupole_coupling_size_MHz": 89.1, "highest_NQR_line_MHz": 44.5}, "Ir": {"Vzz_1e21_V_per_m2": 3.9, "asymmetry": 0.77, "Vzz_axis": "towards a neighbouring Cl", "isotope": "191Ir", "quadrupole_coupling_size_MHz": 77.0, "highest_NQR_line_MHz": 42.2}, "Cl1": {"Vzz_1e21_V_per_m2": -16.2, "asymmetry": 0.84, "isotope": "35Cl", "quadrupole_coupling_size_MHz": 32.0, "highest_NQR_line_MHz": 17.8}, "Cl2": {"Vzz_1e21_V_per_m2": 20.2, "asymmetry": 0.31, "isotope": "35Cl", "quadrupole_coupling_size_MHz": 39.9, "highest_NQR_line_MHz": 20.3}, "Cl3": {"Vzz_1e21_V_per_m2": -17.6, "asymmetry": 0.84, "isotope": "35Cl", "quadrupole_coupling_size_MHz": 34.7, "highest_NQR_line_MHz": 19.3}}}, "ground_state": {"method": "r²SCAN+rVV10", "program": "dft", "energy_above_hull_meV_per_atom": 46, "magnetic_order": "ferromagnetic", "kind_of_order_is_decided_in_this_method": false}, "notes_on_the_results": {"notes": ["By Löwdin's projections in the DFT code, Ir's d orbitals hold 7.61 electrons, and dxy + dx²−y² − (dxz + dyz)/2 − dz² is +0.05, with z along the axis of Vzz. These counts move charge from anions to cations, so they compare only between sites with like neighbours, and to about 0.03 electron. A positive imbalance makes Vzz more positive, but uneven p orbitals, which aren't counted, often outweigh it.", "The gradient at Ir is less sure than the known error says.", "Where the asymmetry is near 1, Vzz's sign and axis say little.", "The remaining notes are on the crystal's structure and ground state.", "The crystal's relaxation began in space group P312 with 9 atoms in the primitive cell, and didn't keep that symmetry.", "The magnetic order is undecided, since the lowest states are too close to rank with confidence."]}, "run_times": {"this_property": ["r²SCAN+rVV10 single point with electric field gradients (18 atoms, 96 k-points, spin-polarised): 2.1 min on 4 vCPUs (Intel Xeon).", "r²SCAN+rVV10 single point (18 atoms, 96 k-points, spin-polarised): 2.4 min on 16 vCPUs (Intel Xeon).", "Together these used 47 vCPU-minutes."]}}